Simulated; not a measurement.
{"material": "amorphous SiO₂/largely crystalline HfO₂ with an oxide layer of 75% Pm and 25% Pb", "family": "dipole layers between amorphous silica and largely crystalline hafnia", "design": {"dopant": "Pm", "codopant": "Pb", "share": 25}, "added_cations_1e14_per_cm2": {"Pb": 1.81, "Pm": 5.44}, "method": "Learned potentials made this structure. NEP89 quenched the two films, and PET-MAD relaxed them, and then, with every mass set to 25 u, melted the middle of the stack at 5000 K, held it at 3200 K for 4.5 ps, cooled it to 1400 K in 9 ps and then to 100 K, and relaxed it. r²SCAN in our DFT code at 500 eV (PAW, Γ point, dipole correction) then relaxed it for up to 12 steps, towards 0.12 eV/Å. Atoms tagged 0 stayed where the potentials put them, and those tagged 2 moved as one body. The undoped stacks' and crystalline oxides' values were calculated beforehand in our DFT code, with the same PAW files. A threshold shift is the vacuum step of a blank, which is the same stack with a layer of HfO₂, less this stack's. The learned potential is poor for open 4f shells, so it melted La in place of Pm, and only the DFT relaxation tells the two apart. There Pm is trivalent, with its 4f electrons held in the core, so their levels are left out of the gap.", "check_against_measurements": "This method missed its check: for six elements, differences between mean shifts were 0.32 V off, where 0.25 was allowed and predicting no change gives 0.44. That supports a large change's direction, and not its size. The other quantities are unchecked. No measured shift was compared for Pb. No measured shift was compared for Pm.", "limits": "There is no silicon channel, gate metal or fixed charge, and the layer was put at the interface by hand. The potentials have no explicit long-range electrostatics. PET-MAD's energies favour large dipoles more than r²SCAN's do, so it probably exaggerates differences between layers. The slab's free faces can set its gap. The melt's height is fixed by an assumed volume for each oxide, which the added thickness mostly repeats.", "note": "This is one small glass. Its step scatters from glass to glass by 0.6 to 1.2 V, depending on the layer, so only the mean of many is a prediction. A state's shares are as our DFT code divides it among the atoms, and another division would give other shares.", "caution": "Some of these results are doubtful; see the notes after them.", "zero_of_the_shifts": "The blank only adds HfO₂ to HfO₂, which should shift nothing, yet its vacuum step lies 0.26 ± 0.05 V from that of the stack with no layer, for an unknown cause. So the zero of these shifts is unsure by about that much, and those from the blank were mostly more negative than the measured ones.", "threshold_shift_of_all_cells_V": {"mean": -0.621, "standard_error": 0.069, "cells": 128, "mean_from_the_stack_with_no_layer": -0.356}, "r2SCAN": {"vacuum_step_hafnia_less_silica_eV": -1.149, "slab_gap_eV": 3.555, "highest_filled_state_shares": {"Si": 0.0, "O": 0.94, "Hf": 0.05, "Pm": 0.0, "Pb": 0.0}, "lowest_empty_state_shares": {"Si": 0.01, "O": 0.42, "Hf": 0.05, "Pm": 0.05, "Pb": 0.49}, "threshold_shift_V": -0.703, "largest_force_left_eV_per_angstrom": 0.326, "dopants": {"Pb": {"effective_coordination_number": 3.0, "oxygen_bond_angstrom": 2.334, "share_of_its_oxygens_on_Si": 0.17, "share_of_its_oxygens_on_Hf": 0.83}, "Pm": {"effective_coordination_number": 4.82, "oxygen_bond_angstrom": 2.308, "share_of_its_oxygens_on_Si": 0.58, "share_of_its_oxygens_on_Hf": 0.5}}, "Si_O_Si_bridges": 41, "oxygens_on_one_Si": 13, "O_O_bonds": 0}, "structure_from_the_learned_potentials": {"cell_angstrom": [10.5, 10.5, 29.0], "elements": "Si Si Si O O O O O Si O O O O O O O O O Si O Si O O O Si O O O O O Si O Si O O Si Si O Si Si Si O O O Si O O O Si O O Si O Si Si O O O O O O O O Si O O O Si Si O Si Si Hf O O Hf Hf O Hf O O O O O O Hf O Hf O Hf Hf O O Hf Hf O O O O Hf O O Hf O O O O Hf Hf Hf O Hf O O O O O Hf O O O O O Hf O Hf Hf O Hf O O O Hf O Hf O O O O O Hf O O O Pm Pm O O Pb O O O O Pm O O Pm O Pb Pm Pm O O", "tags": "1010001100100101101101001010101101011000111101100110110100011001010110001221222122211212222212121222111211211122111121211121212211112222212111211111111111111111111", "positions_angstrom": [[5.855, 8.418, 11.118], [5.356, 6.507, 5.694], [5.209, 2.481, 8.857], [4.18, 5.397, 5.533], [1.628, 4.806, 5.462], [1.114, 8.47, 7.628], [7.079, 0.402, 13.719], [3.405, 10.129, 10.6], [8.049, 5.33, 5.906], [6.78, 2.412, 8.359], [8.383, 7.618, 13.973], [6.089, 2.103, 5.842], [2.906, 4.525, 7.757], [4.546, 0.776, 12.759], [0.042, 10.028, 5.829], [6.943, 3.3, 12.78], [0.59, 6.141, 15.31], [6.75, 5.894, 5.101], [3.668, 5.32, 8.9], [7.252, 7.757, 11.477], [1.043, 8.726, 6.036], [5.505, 7.903, 9.61], [2.514, 9.02, 5.477], [9.442, 9.755, 8.162], [0.456, 1.218, 9.395], [4.476, 9.098, 7.38], [4.882, 4.112, 8.986], [7.927, 3.803, 6.414], [6.042, 10.068, 10.954], [8.487, 1.21, 6.611], [9.772, 4.954, 11.094], [1.658, 1.89, 10.155], [0.017, 8.71, 8.786], [0.832, 5.476, 11.088], [3.513, 2.834, 5.82], [4.687, 0.457, 11.154], [6.077, 3.63, 14.05], [0.571, 7.324, 5.376], [4.574, 1.642, 6.193], [4.758, 7.742, 8.214], [5.576, 0.764, 14.1], [9.79, 3.484, 11.706], [4.742, 8.145, 12.216], [1.559, 10.19, 12.451], [0.358, 5.767, 5.814], [9.574, 1.217, 10.139], [0.876, 9.75, 9.817], [5.62, 6.753, 7.277], [9.351, 6.058, 8.34], [3.274, 5.478, 10.449], [9.156, 4.993, 9.553], [4.083, 9.208, 5.799], [4.985, 1.839, 10.339], [2.198, 6.251, 11.389], [9.804, 0.37, 7.033], [9.74, 7.396, 9.212], [4.896, 7.964, 5.075], [0.142, 5.61, 7.435], [4.504, 1.344, 7.798], [9.911, 1.249, 13.464], [2.707, 6.014, 12.932], [0.369, 1.413, 7.738], [4.37, 0.25, 5.376], [3.239, 4.941, 14.066], [9.456, 5.36, 5.079], [2.062, 7.845, 11.156], [3.315, 7.041, 8.38], [1.985, 9.477, 11.095], [8.578, 7.515, 12.357], [8.207, 6.273, 7.226], [3.06, 4.377, 6.134], [7.349, 2.369, 6.823], [5.783, 9.351, 17.053], [9.848, 5.219, 23.869], [6.351, 8.026, 23.924], [8.036, 7.358, 19.248], [1.101, 9.177, 23.493], [9.85, 10.469, 23.87], [8.098, 3.927, 23.498], [6.132, 3.839, 19.75], [1.1, 7.708, 22.103], [1.098, 5.183, 21.911], [2.848, 5.22, 23.864], [2.507, 3.919, 19.711], [4.91, 10.282, 15.214], [2.85, 1.344, 22.394], [4.767, 4.561, 13.696], [8.102, 9.176, 23.498], [6.346, 2.777, 23.925], [6.349, 1.34, 22.4], [1.099, 3.928, 23.493], [8.097, 2.456, 22.111], [6.305, 0.929, 20.258], [2.85, 6.594, 22.395], [8.126, 4.174, 19.722], [4.608, 10.433, 21.912], [5.514, 7.838, 15.571], [2.85, 8.03, 23.92], [4.605, 5.184, 21.913], [4.6, 3.927, 23.495], [1.625, 2.769, 17.387], [7.052, 7.704, 17.537], [0.737, 9.627, 19.847], [8.1, 7.706, 22.109], [2.847, 9.34, 20.11], [9.818, 3.912, 15.979], [8.099, 5.18, 21.914], [1.199, 7.575, 16.639], [0.991, 5.558, 19.689], [4.361, 4.662, 19.96], [4.602, 7.708, 22.106], [9.847, 1.341, 22.397], [2.867, 1.432, 20.27], [1.175, 0.348, 18.391], [3.243, 8.219, 17.071], [2.838, 6.353, 20.356], [8.099, 10.431, 21.915], [8.105, 0.528, 19.443], [6.349, 5.218, 23.872], [5.175, 8.88, 19.003], [1.595, 8.861, 15.098], [8.27, 2.436, 18.661], [1.098, 10.433, 21.911], [1.203, 4.339, 16.113], [9.853, 8.029, 23.921], [4.423, 0.185, 19.763], [4.603, 9.177, 23.495], [1.097, 2.456, 22.104], [1.216, 2.323, 19.326], [4.401, 0.489, 17.783], [10.056, 1.09, 20.238], [9.842, 8.132, 16.576], [6.351, 6.591, 22.398], [4.6, 2.458, 22.105], [9.849, 6.592, 22.396], [6.35, 10.467, 23.874], [2.851, 10.47, 23.863], [8.184, 5.464, 18.258], [2.848, 2.78, 23.919], [6.908, 4.346, 15.291], [3.433, 7.785, 18.978], [9.138, 9.167, 19.552], [9.85, 2.779, 23.922], [9.728, 6.442, 20.246], [5.539, 5.9, 16.566], [3.729, 8.319, 14.226], [1.318, 5.605, 17.701], [2.174, 3.718, 14.272], [2.582, 0.7, 16.526], [1.219, 7.855, 18.846], [3.292, 5.691, 15.499], [4.422, 5.948, 18.491], [10.334, 3.85, 19.682], [10.064, 9.52, 14.106], [5.454, 2.271, 14.749], [8.986, 5.971, 12.056], [1.135, 2.191, 12.433], [6.59, 6.62, 20.311], [8.235, 2.387, 16.264], [8.807, 6.235, 15.737], [8.121, 1.577, 11.88], [7.327, 10.464, 17.672], [9.675, 8.647, 12.048]]}, "structure_after_r2SCAN": {"cell_angstrom": [10.5, 10.5, 29.0], "elements": "Si Si Si O O O O O Si O O O O O O O O O Si O Si O O O Si O O O O O Si O Si O O Si Si O Si Si Si O O O Si O O O Si O O Si O Si Si O O O O O O O O Si O O O Si Si O Si Si Hf O O Hf Hf O Hf O O O O O O Hf O Hf O Hf Hf O O Hf Hf O O O O Hf O O Hf O O O O Hf Hf Hf O Hf O O O O O Hf O O O O O Hf O Hf Hf O Hf O O O Hf O Hf O O O O O Hf O O O Pm Pm O O Pb O O O O Pm O O Pm O Pb Pm Pm O O", "tags": "1010001100100101101101001010101101011000111101100110110100011001010110001221222122211212222212121222111211211122111121211121212211112222212111211111111111111111111", "positions_angstrom": [[5.752, 8.499, 11.108], [5.356, 6.507, 5.694], [5.207, 2.541, 8.812], [4.18, 5.397, 5.533], [1.628, 4.806, 5.462], [1.114, 8.47, 7.628], [6.98, 0.598, 13.443], [3.379, 10.224, 10.393], [8.049, 5.33, 5.906], [6.78, 2.412, 8.359], [8.474, 7.809, 13.867], [6.089, 2.103, 5.842], [2.906, 4.525, 7.757], [4.392, 0.898, 12.572], [0.042, 10.028, 5.829], [6.937, 3.499, 12.481], [0.541, 6.263, 15.027], [6.75, 5.894, 5.101], [3.662, 5.342, 8.888], [7.09, 7.752, 11.552], [1.043, 8.726, 6.036], [5.474, 7.9, 9.617], [2.514, 9.02, 5.477], [9.442, 9.755, 8.162], [0.412, 1.239, 9.382], [4.476, 9.098, 7.38], [4.912, 4.178, 8.938], [7.927, 3.803, 6.414], [5.995, 10.127, 10.84], [8.487, 1.21, 6.611], [9.738, 5.016, 11.09], [1.61, 1.913, 10.153], [0.017, 8.71, 8.786], [0.761, 5.602, 11.059], [3.513, 2.834, 5.82], [4.648, 0.528, 11.007], [6.0, 3.834, 13.697], [0.571, 7.324, 5.376], [4.574, 1.642, 6.193], [4.758, 7.742, 8.214], [5.482, 0.952, 13.84], [9.803, 3.541, 11.68], [4.551, 8.364, 12.145], [1.6, 10.159, 12.364], [0.358, 5.767, 5.814], [9.516, 1.262, 10.086], [0.853, 9.838, 9.755], [5.62, 6.753, 7.277], [9.351, 6.058, 8.34], [3.204, 5.48, 10.424], [9.112, 5.014, 9.558], [4.083, 9.208, 5.799], [4.973, 1.94, 10.288], [2.146, 6.357, 11.294], [9.804, 0.37, 7.033], [9.74, 7.396, 9.189], [4.896, 7.964, 5.075], [0.142, 5.61, 7.435], [4.504, 1.344, 7.798], [9.844, 1.301, 13.262], [2.644, 6.278, 12.861], [0.369, 1.413, 7.738], [4.37, 0.25, 5.376], [3.209, 5.01, 13.77], [9.456, 5.36, 5.079], [2.036, 7.916, 10.9], [3.315, 7.041, 8.38], [2.017, 9.54, 10.947], [8.526, 7.548, 12.253], [8.207, 6.273, 7.226], [3.06, 4.377, 6.134], [7.349, 2.369, 6.823], [5.661, 9.488, 16.686], [9.732, 5.321, 23.485], [6.236, 8.128, 23.54], [8.101, 7.501, 18.594], [0.986, 9.279, 23.11], [9.734, 10.571, 23.486], [7.983, 4.029, 23.114], [6.011, 3.94, 19.422], [0.984, 7.809, 21.719], [0.983, 5.285, 21.527], [2.733, 5.322, 23.481], [2.374, 3.993, 19.382], [4.808, 10.454, 14.926], [2.734, 1.446, 22.011], [4.673, 4.669, 13.206], [7.986, 9.278, 23.114], [6.231, 2.879, 23.541], [6.233, 1.442, 22.016], [0.984, 4.029, 23.109], [7.982, 2.558, 21.728], [6.167, 1.016, 19.883], [2.735, 6.696, 22.011], [7.949, 4.478, 19.36], [4.493, 10.535, 21.528], [5.192, 7.98, 15.241], [2.735, 8.132, 23.536], [4.49, 5.286, 21.529], [4.485, 4.029, 23.111], [1.556, 2.862, 17.038], [6.818, 7.835, 17.097], [0.632, 9.75, 19.512], [7.985, 7.808, 21.725], [2.727, 9.423, 19.746], [9.807, 3.969, 15.612], [7.983, 5.282, 21.531], [0.942, 7.628, 16.468], [0.878, 5.627, 19.345], [4.233, 4.744, 19.578], [4.487, 7.81, 21.723], [9.732, 1.443, 22.014], [2.72, 1.503, 19.898], [1.04, 0.434, 18.004], [2.981, 8.241, 16.709], [2.747, 6.429, 19.991], [7.984, 10.533, 21.531], [7.979, 0.674, 19.096], [6.234, 5.319, 23.488], [5.006, 8.978, 18.602], [1.211, 9.03, 15.015], [8.134, 2.579, 18.37], [0.983, 10.535, 21.527], [1.215, 4.447, 15.782], [9.737, 8.131, 23.537], [4.285, 0.263, 19.391], [4.488, 9.279, 23.112], [0.982, 2.558, 21.72], [1.074, 2.431, 18.972], [4.234, 0.61, 17.427], [9.961, 1.199, 19.873], [9.506, 7.676, 16.85], [6.236, 6.693, 22.015], [4.485, 2.56, 21.722], [9.734, 6.694, 22.013], [6.235, 10.569, 23.49], [2.736, 10.572, 23.48], [7.944, 5.473, 17.663], [2.732, 2.882, 23.535], [6.759, 4.641, 14.925], [3.301, 7.852, 18.601], [9.06, 9.302, 19.173], [9.735, 2.881, 23.538], [9.56, 6.441, 19.815], [5.479, 6.093, 16.267], [3.456, 8.606, 14.076], [1.329, 5.686, 17.38], [2.073, 3.821, 13.817], [2.405, 0.844, 16.185], [1.082, 7.917, 18.603], [3.294, 5.425, 15.327], [4.347, 6.055, 18.144], [10.202, 3.954, 19.264], [10.046, 9.622, 13.648], [5.39, 2.482, 14.441], [8.896, 5.969, 12.083], [1.086, 2.26, 12.316], [6.742, 6.647, 19.824], [8.085, 2.557, 16.061], [8.771, 6.091, 15.36], [8.133, 1.769, 11.792], [7.232, 10.586, 17.319], [9.63, 8.589, 11.712]]}, "notes_on_the_results": {"known_limit": "Where our DFT code holds a lanthanide's 4f shell in the core, it uses pslibrary's PAW files with an added f projector. That projector was set by agreement with VASP, so a repeat in VASP isn't wholly independent. "}, "run_times": ["melt and quench of 2 cells with the learned potential PET-MAD, 64 runs (163 atoms): 2,333 to 4,987 s each on 4 vCPUs (AMD EPYC, Intel Xeon).", "r²SCAN relaxation in our DFT code, 128 runs (163 atoms): 156 to 1,598 s each on 16 vCPUs (AMD EPYC, Intel Xeon).", "HSE06 single point in our DFT code, 4 runs (163 atoms): 1,265 to 1,348 s each on 16 vCPUs (AMD EPYC, Intel Xeon)."]}